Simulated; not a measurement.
{"formula": "RhP3", "space_group": "Im-3", "property": "surface energy and work function", "of": {"face": "(1 1 0)", "terminations": ["half a plane of P, with 2 P at 0.43 Å beneath it as cut", "half a plane of P, with 2 P at 0.79 Å beneath it as cut"]}, "method": {"name": "r²SCAN on a slab", "program": "dft", "known_error": "In our r²SCAN tests, work functions were 0.2 eV too low on average and up to 0.7 (37 faces of 16 crystals), and five elements' mean surface energies within 21% of measurement; compounds' are untested."}, "notes": ["The surface stress is rough: in our test on one face of a metal, it went from 0.8 to 1.9 N/m with the mesh and the thickness.", "The cut leaves half of one plane on each side, and a face that ends in a whole plane can have very different values.", "The slab's two sides differ, so its energy and stress are their means, and any pair of numbers is in the order of the terminations.", "The slab is bare and stoichiometric. A learned potential (PET-OMat) chose its cut and starting positions, from which r²SCAN relaxed it, with its middle held. A reconstruction may have been missed, and no other thickness was tried."], "caution": "The crystal's structure or ground state is in some doubt; see the notes after the results.", "values": {"mean_surface_energy_J_per_m2": 1.52, "work_function_eV": [4.96, 5.06], "mean_tensile_surface_stress_averaged_over_directions_N_per_m": 0.4, "outer_atoms_move_out_from_slab_middle_A": [{"P": -0.28}, {"P": -0.12}]}, "structure": {"cell": {"a": 8.026}, "sites": [["Rh", "8c", 0.25, 0.25, 0.25], ["P", "24g", 0, 0.1396, 0.355]], "relaxed_in": "r²SCAN", "starting_structure": "a calculated one from the Materials Project", "slab": {"atoms": 64, "thickness_A": 11.4, "surface_cell": {"a": 6.95, "b": 13.31, "gamma": 100.0}}}, "ground_state": {"method": "r²SCAN", "program": "dft", "energy_above_hull_meV_per_atom": 0, "magnetic_order": "none"}, "notes_on_the_results": {"notes": ["Relaxing forms new P–P bonds of 2.39 Å in place of severed ones.", "The cut breaks 11.0 Rh–P (2.35 Å) and 2.2 P–P (2.24 to 2.33 Å) bonds per nm², for the two new faces together.", "Another cut of this face gives 1.46 J/m², as the mean of its two sides.", "The remaining notes are on the crystal's structure and ground state.", "The ground state's bands, in r²SCAN, touch or overlap only slightly, and that functional can close a real gap."]}, "run_times": {"this_property": ["The learned potential PET-OMat, first guess at the structure, which DFT may not use (16 atoms): 11 s on 4 vCPUs (AMD EPYC).", "The learned potential PET-OMat, screening and relaxations of candidate slabs, 3 runs (at most 112 atoms): from 69 s (1 face) to 2.9 min (9 faces) on 16 vCPUs (AMD EPYC), summing to 5.9 min.", "r²SCAN relaxation in a fixed cell, 6 runs (cell with vacuum): from 33 s (48 atoms, 25 k-points, 5 steps) to 4.0 min (64 atoms, 24 k-points, 10 steps) on 16 vCPUs (AMD EPYC), summing to 12 min.", "r²SCAN single point, 9 runs: from 32 s (48 atoms, 49 k-points, cell with vacuum) to 2.5 min (64 atoms, 40 k-points, cell with vacuum) on 16 vCPUs (AMD EPYC), summing to 13 min.", "Together these used 8.3 vCPU-hours.", "These runs were for 6 cuts of its faces together."]}}